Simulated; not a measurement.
{"formula": "Ba2Ag2HfSe5", "space_group": "C2/m", "property": "relaxed structure and formation energy", "method": {"name": "r²SCAN+rVV10", "program": "dft", "known_error": "On compounds with a large volume per atom in our tests, it missed measured formation enthalpies by 0.06 eV per atom and volumes by 1.7% on average. Its competing phases and elements may have used any of our builds. Put on one zero, their energies agreed within 0.13 meV per atom in nine of ten, but about one magnetic run in fifty ended in another state."}, "notes": ["A learned potential took the relaxation's first steps, and DFT finished it. No distortion of lower symmetry was looked for, except any that an order of spins or orbitals brings, so the crystal may be unstable against one.", "The values with spin–orbit coupling rest on a further run, with no atom moved. All the others leave it out.", "The hull is built from a list of measured and predicted phases of these elements, in the same method. Most of those were relaxed by a learned potential and then loosely by DFT, which in a few left the potential's cell as it was.", "In our tests the cohesive energies of 22 transition metals missed by 0.4 eV per atom on average, and a compound carries its elements' errors in proportion.", "A label such as Se1 counts that element's sites, in the structure's order.", "Our list of phases has no other structure of this formula, so none was compared.", "r²SCAN+rVV10 puts Cu's and Ag's filled d levels too high, so such a compound's gap is typically 0.6 to 1.1 eV too narrow, and can close."], "caution": "Some of these results are doubtful; see the notes after them.", "structure": {"cell": {"a": 13.475, "b": 4.13, "c": 10.857, "beta": 119.36}, "sites": [["Ag", "4i", 0.3406, 0, 0.5734], ["Ba", "4i", 0.1528, 0, 0.7421], ["Hf", "2a", 0, 0, 0], ["Se", "2d", 0, 0.5, 0.5], ["Se", "4i", 0.1587, 0, 0.272], ["Se", "4i", 0.3917, 0, 0.0482]], "relaxed_in": "r²SCAN+rVV10", "before_relaxation": {"source": "a calculated one, made by putting other elements into a structure from the Materials Project or the Crystallography Open Database and relaxing it with the learned potential PET-OMat", "space_group": "C2/m", "cell": {"a": 13.602, "b": 4.185, "c": 11.03, "beta": 119.43}, "sites": [["Ag", "4i", 0.3428, 0, 0.5771], ["Ba", "4i", 0.1524, 0, 0.7422], ["Hf", "2a", 0, 0, 0], ["Se", "2d", 0, 0.5, 0.5], ["Se", "4i", 0.1571, 0, 0.2709], ["Se", "4i", 0.3923, 0, 0.0465]]}}, "values": {"formation_energy_eV_per_atom": -1.465, "energy_above_hull_meV_per_atom": 30, "cohesive_energy_eV_per_atom": 4.56, "band_gap_eV": 0.44, "gap_is_direct": false, "least_direct_gap_eV": 0.8, "density_g_per_cm3": 6.71, "volume_Å3_per_atom": 26.33, "magnetic_order": "none", "formation_energy_with_spin_orbit_eV_per_atom": -1.463, "band_gap_with_spin_orbit_eV": 0.41, "least_direct_gap_with_spin_orbit_eV": 0.79, "dimensions_of_bonding": 3, "is_polar": false, "nearest_neighbours_Å": {"Ag–Se": 2.63, "Hf–Se": 2.66, "Ba–Se": 3.18}, "neighbours": {"Ag": "4 Se (1 at 2.63, 2 at 2.66 and 1 at 2.97 Å) and 2 Ag at 2.99 Å [AgSe₄ tetrahedron, uneven bonds, angles 91 to 116°]", "Ba": "7 Se at 3.18 to 3.34 Å [1 more Se at 4.12 Å]", "Hf": "6 Se (2 at 2.66 and 4 at 2.72 Å) [HfSe₆ octahedron, angles 81 to 99°]", "Se1": "2 Ag at 2.63 Å (180° apart) and 4 Ba at 3.18 Å", "Se2": "3 Ag (2 at 2.66 and 1 at 2.97 Å), 1 Hf at 2.66 Å and 2 Ba at 3.33 Å", "Se3": "2 Hf at 2.72 Å (99° apart) and 3 Ba (1 at 3.30 and 2 at 3.34 Å)"}, "shortest_distances_of_other_pairs_Å": {"Ag–Ba": 3.78}, "lowest_mixture_of_other_formulas": [{"formula": "BaHfSe3", "space_group": "Pnma", "share_of_atoms": 0.375, "formation_energy_eV_per_atom": -1.942, "structure_is_from": "our own calculations"}, {"formula": "BaAg8Se5", "space_group": "P2_1/m", "share_of_atoms": 0.35, "formation_energy_eV_per_atom": -0.454, "structure_is_by_analogy": true}, {"formula": "Ba4HfSe6", "space_group": "R-3c", "share_of_atoms": 0.275, "formation_energy_eV_per_atom": -2.208, "structure_is_from": "our own calculations"}], "energy_above_that_mixture_meV_per_atom": 30}, "notes_on_the_results": {"notes": ["With a gap as narrow as this crystal's, r²SCAN+rVV10 can put the wrong valley lowest, as it does in Ge.", "Through its 4 Se, Ag shares edges with 2 Ag and 3 Ba, and corners with 3 Ag (Ag–Se–Ag 102 to 180°), 4 Ba and 3 Hf. Through its 7 Se, Ba shares faces with 2 Ba, edges with 3 Ag, 3 Ba and 3 Hf, and corners with 4 Ag, 2 Ba and 2 Hf. Through its 6 Se, Hf shares edges with 6 Ba and 2 Hf, and corners with 6 Ag and 4 Ba.", "The formation energy is relative to fcc Ag, bcc Ba, hcp Hf and trigonal Se.", "No moments survive from a start with parallel spins.", "The band gap is indirect, from Γ to the zone-boundary point k = (1, 0, 0). The least direct gap lies at a point near k = (0.6, 0, −0.17). Here k is in the reciprocal axes of the conventional cell."]}, "run_times": {"relaxation_and_ground_state": ["The learned potential PET-MAD, first guess at the structure, which DFT may not use (10 atoms): 14 s on 4 vCPUs (AMD EPYC).", "r²SCAN+rVV10 single point, 4 runs (10 atoms): from 9 s (48 k-points) to 27 s (160 k-points) on 4 vCPUs, summing to 62 s.", "r²SCAN+rVV10 relaxation (10 atoms, 80 k-points, 6 steps): 55 s on 4 vCPUs (AMD EPYC 7R13).", "r²SCAN+rVV10 single point with band energies, 2 runs (10 atoms, 108 k-points): 9 s (bands at 27 k-points) and 15 s (bands at 157 k-points) on 16 vCPUs (AMD EPYC).", "r²SCAN+rVV10 single point with band energies (10 atoms, 108 k-points, bands at 10 k-points): 15 s on 4 vCPUs (Intel Xeon 6975P-C).", "r²SCAN+rVV10+SOC single point with band energies (10 atoms, 48 k-points, bands at 13 k-points): 38 s on 4 vCPUs (Intel Xeon 6975P-C).", "Together these used 19 vCPU-minutes."]}}